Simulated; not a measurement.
{"step": "cyclo[C(CH2CH3)CH2CH2CH2CH2]* → cyclo[C(CH2CH3)CH2CH2CH2CH]* + H*", "face": "Rh(100)", "about": "Part of a network of reactions for the thermal atomic layer deposition of Rh on itself. The slab was cut from the crystal at rev-vdW-DF2's lattice (a = 3.811 Å), and is 7.6 Å thick, with its lowest 60% of atoms held. In rev-vdW-DF2 its surface energy is 14% above that of the lowest face that was tried, (111). In rev-vdW-DF2's tests of this slab with Cl, CO and an adatom, a finer k-mesh than the energies' moved an energy of adsorption by up to 0.01 eV (0.6%), a wider cell (where the site was the same) by 0.007 eV (0.4%), and more held layers by 0.02 eV (1.1%), where the percentages are of those energies' mean size.", "method": "Plane-wave PAW DFT in our DFT code. rev-vdW-DF2 made the structures and vibrations, from starts that learned potentials proposed, and r²SCAN+rVV10, optB88-vdW and RPBE are single points on those structures. optB88-vdW is close kin to rev-vdW-DF2, so their agreement shows little, and RPBE has no dispersion, so it binds large fragments too weakly. A star marks what is adsorbed. Each fragment is alone in its cell on a clean face, where a film that grows is crowded and rough. Energies are electronic, with no zero-point energy unless they say so. The slab is Rh80, with its lowest 48 atoms held, in a cell of 1.16 nm² by 25 Å, with a dipole correction. Its k-mesh is 2×2 shifted for structures and 3×3 for energies, which are extrapolated from a Gaussian smearing of 0.2 eV. Each energy had a search for lower electronic states. rev-vdW-DF2's also tested for a magnet, and the other methods have spin only where it found one. Wavenumbers are with the slab held still, so by the reduced mass the stretch of a bond to one of its atoms is too low, by up to about half where that atom is much the lighter. Reactants and products are each at their lowest found, and apart, from runs that aren't among those timed here. Atoms count as bonded within 1.22 times the sum of their covalent radii plus 0.1 Å, and hollows of different stacking aren't told apart.", "search": "The learned potential PET-MAD began 18 scans and 40 guesses with the bonds half made, and refined the lowest, which it also tried at 24 other places. Another learned potential climbed from 32 copies of the lowest tops. DFT tried 4 of the lowest paths, and a lower one may exist. Moves between sites and conformers are taken to be faster than the step. One calculator jumped between all these structures, which is the likely cause of any warning on its trajectory's energy.", "known_errors": ["Against 15 barriers of small molecules on Ru, Rh, Ir and NiAl, derived from measurements (three are those of functionals that match molecular beams, one of them RPBE), the mean absolute error was 0.41 eV (46% of the mean size) in rev-vdW-DF2, 0.50 (55%) in r²SCAN+rVV10, 0.35 (39%) in optB88-vdW and 0.16 (18%) in RPBE. On average rev-vdW-DF2 put the 7 from the gas 0.56 eV (77%) too low, the 5 splittings on the surface 0.29 eV (31%) too low and the 3 recombinations 0.28 eV (22%) too high. In rev-vdW-DF2, 29 differences between them of over 0.2 eV (0.87 on average) were 58% off, and 86% had the right sign. So rev-vdW-DF2 missed our pass mark (0.2 eV and 25%, with differences under 50% off and 85% right in sign). RPBE met it. Trends between faces are barely tested. No measured case had a halogen, a precursor or a large ligand, or was on Mo or a silicide.", "A random 162 steps were searched again on PET-MAD alone, about three times as hard and from another seed. In rev-vdW-DF2 its top was over 0.1 eV lower (about 14% of a typical barrier) in 24, and that much higher in 11. Only 10 of the lower ones were converged saddles that lead to the products, and those were at most 0.5 eV lower.", "As a test of the program alone, VASP made r²SCAN+rVV10 single points on the same structures for 1099 steps of smaller fragments without spin. Its barriers differed from our DFT code's by a mean 0.004 eV (0.6% of their mean size), and by at most 0.03."], "outcome": "The top is a saddle that was converged on DFT's forces, with a negative curvature along its mode. DFT relaxations from its two sides gave the structures before and after it. Those could stop at 0.05 eV/Å, so either may be a shelf and no true minimum.", "top_above_the_reactants_eV": {"rev-vdW-DF2": 0.08, "r²SCAN+rVV10": 0.05, "optB88-vdW": 0.13, "RPBE": 0.1, "range": "0.08 eV, of values near zero (0.08 eV without RPBE)"}, "reaction_energy_eV": {"rev-vdW-DF2": -0.59, "r²SCAN+rVV10": -0.73, "optB88-vdW": -0.53, "RPBE": -0.32, "range": "0.41 eV, 76% of their mean size (0.20 eV without RPBE)", "signs": "agree"}, "rates": {"about": "By transition-state theory, at kT/h over the highest in free energy of the top and the two sides, with no tunnelling, diffusion or count of equivalent paths. Where two fragments meet, a constant is per site, and is to be multiplied by both coverages. The adsorbate's atoms vibrate harmonically on a rigid slab, with imaginary modes and those under 50 cm⁻¹ raised to that, which understates the entropy of what is loosely bound.", "°C": [200, 300, 400], "forward": {"rev-vdW-DF2_zero_point_change_to_the_top_eV": -0.1, "rev-vdW-DF2_prefactor_over_the_top_at_300_°C_per_s": "4.3e+12", "log10_rate_constant_per_s": {"rev-vdW-DF2": [12.8, 12.8, 12.8], "r²SCAN+rVV10": [13.0, 13.1, 13.1], "optB88-vdW": [12.3, 12.4, 12.5], "RPBE": [12.6, 12.6, 12.7], "range": [0.7, 0.7, 0.6], "range_without_RPBE": [0.7, 0.7, 0.6]}}, "backward": {"rev-vdW-DF2_zero_point_change_to_the_top_eV": 0.05, "rev-vdW-DF2_prefactor_over_the_top_at_300_°C_per_s": "1.3e+13", "log10_rate_constant_per_s": {"rev-vdW-DF2": [5.4, 6.7, 7.7], "r²SCAN+rVV10": [4.2, 5.8, 6.9], "optB88-vdW": [5.7, 7.0, 7.9], "RPBE": [8.1, 9.0, 9.6], "range": [3.9, 3.2, 2.7], "range_without_RPBE": [1.5, 1.2, 1.0]}}}, "in_rev-vdW-DF2": {"apart": {"cyclo[C(CH2CH3)CH2CH2CH2CH2]*": "H to 1 Rh (×2); C to 1 Rh", "cyclo[C(CH2CH3)CH2CH2CH2CH]*": "C to 1 Rh; C to 2 Rh", "H*": "H to 2 Rh"}, "along_the_path": {"before": {"eV_against_the_top_on_the_structures_mesh": -0.02, "parting_C9–H10_Å": 1.25, "bonded": "C to 1 Rh (×2); H to 1 Rh"}, "top": {"eV_against_the_top_on_the_structures_mesh": 0.0, "parting_C9–H10_Å": 1.45, "bonded": "C to 1 Rh (×2); H to 2 Rh"}, "after": {"eV_against_the_top_on_the_structures_mesh": -0.35, "parting_C9–H10_Å": 2.58, "bonded": "C to 1 Rh (×2); H to 3 Rh"}}, "at_the_top": {"bonds_to_the_slab_Å": {"C8–Rh(s)": [2.17], "C9–Rh(s)": [2.29], "H10–Rh(s)": [1.75, 1.89]}, "own_bonds_Å": {"C1–C5": 1.53, "C5–C8": 1.51, "C8–C9": 1.46, "C9–C12": 1.52, "C12–C15": 1.53, "C8–C18": 1.53, "C15–C18": 1.53}, "bader_charge_e": 0.03, "bader_charges_e": {"C1": 0.03, "C5": 0.04, "C8": -0.07, "C9": -0.08, "C12": 0.05, "C15": 0.03, "C18": 0.02}, "work_function_eV": {"clean": 5.37, "with_it": 4.3}, "d_band_centre_of_the_bonded_atoms_when_clean_eV": -1.69, "largest_move_of_a_slab_atom_Å": 0.34, "wavenumbers_cm-1": "403i 33 57 67 105 133 171 190 206 250 279 335 370 540 561 597 678 772 797 832 841 897 921 934 983 1004 1019 1028 1074 1090 1117 1167 1190 1194 1231 1246 1254 1265 1287 1326 1347 1358 1388 1397 1399 1423 1440 1445 2682 2685 2799 2846 2912 2915 2942 2971 2999 3008 3017 3021", "structure_Å": "C1 0.00 0.00 4.14; H2 -0.29 1.05 4.26; H3 1.01 -0.13 4.55; H4 -0.70 -0.61 4.73; C5 -0.03 -0.39 2.65; H6 0.62 0.34 2.10; H7 -1.07 -0.24 2.26; C8 0.44 -1.79 2.36; C9 1.85 -2.11 2.50; H10 2.56 -2.43 1.28; H11 2.54 -1.29 2.74; C12 2.00 -3.42 3.26; H13 2.14 -3.16 4.33; H14 2.85 -4.04 2.95; C15 0.64 -4.11 3.07; H16 0.65 -4.70 2.12; H17 0.39 -4.83 3.87; C18 -0.36 -2.95 2.96; H19 -0.72 -2.66 3.96; H20 -1.27 -3.21 2.37; Rh(s) 1.12 -2.12 0.33; Rh(s) 3.92 -2.16 -0.01"}}, "run_times": ["a search for a fragment's poses with the learned potential PET-MAD (100 atoms): 1,620 s on 16 vCPUs (Intel Xeon).", "a search for a step's saddles with the learned potential PET-MAD (100 atoms): 1,129 s on 16 vCPUs (AMD EPYC).", "rev-vdW-DF2 search for a saddle and its ends in our DFT code, with the learned potential PET-MAD choosing the steps, 2 runs (100 atoms): 494 to 953 s each on 16 vCPUs (AMD EPYC).", "rev-vdW-DF2 relaxation of a slab in our DFT code (80 atoms): 67 s on 16 vCPUs (Intel Xeon).", "rev-vdW-DF2 single point on a slab in our DFT code, with a search for lower electronic states, 3 runs (80 to 100 atoms): 36 to 783 s each on 16 vCPUs (AMD EPYC, Intel Xeon).", "r²SCAN+rVV10 single point on a slab in our DFT code, with a search for lower electronic states, 2 runs (80 to 100 atoms): 157 to 732 s each on 16 vCPUs (AMD EPYC, Intel Xeon).", "optB88-vdW single point on a slab in our DFT code, with a search for lower electronic states, 2 runs (80 to 100 atoms): 92 to 129 s each on 16 vCPUs (Intel Xeon).", "RPBE single point on a slab in our DFT code, with a search for lower electronic states, 2 runs (80 to 100 atoms): 100 to 153 s each on 16 vCPUs (Intel Xeon).", "searches for saddles and their ends with a learned potential, and not DFT (100 atoms): 20 s on one shared H100.", "rev-vdW-DF2 force constants of an adsorbate by finite differences in our DFT code, 4 runs (100 atoms): 665 to 1,062 s each on 16 vCPUs (AMD EPYC)."]}